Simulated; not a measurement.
{"material": "amorphous As₂₇Si₁₀Ge₉Se₅₄", "nominal_atomic_percent": {"As": 27.0, "Ge": 9.0, "Se": 54.0, "Si": 10.0}, "how_its_cells_were_made": "A learned potential (a NEP) cooled 6 melts of about 100 atoms (starting temperature 1200 K) at 0.7 K/ps, under 0.3 GPa, and another, PET-MAD, annealed them. VASP, in r²SCAN+rVV10 without spin, then relaxed each glass's atoms and volume at 0 K. The melts were cooled under a load, which was chosen to bring six trial glasses near their measured densities. So fast a quench leaves more disorder than a real glass has, and the composition may really crystallise or unmix.", "cell": "Number 4 of 6. One cell's values scatter about the glass's.", "atoms_in_the_cell": {"As": 28, "Ge": 9, "Se": 55, "Si": 10}, "structure": {"method": "A learned potential's quench, last relaxed in r²SCAN+rVV10 by our DFT code.", "cubic_cell_side_angstrom": 14.549, "positions_angstrom": {"As": [[1.64, 13.35, 11.36], [10.82, 0.34, 9.15], [6.92, 11.25, 10.87], [2.35, 3.04, 8.44], [0.49, 10.32, 6.65], [11.22, 10.8, 2.59], [12.43, 8.55, 13.05], [1.53, 5.88, 10.1], [12.86, 9.47, 5.73], [0.95, 4.2, 11.85], [6.33, 7.66, 10.44], [5.12, 9.6, 11.35], [12.81, 4.84, 14.42], [10.9, 4.8, 4.17], [8.81, 10.35, 2.66], [2.44, 7.86, 4.03], [1.08, 9.47, 11.89], [8.85, 8.66, 0.8], [7.38, 8.59, 8.36], [11.3, 12.99, 3.7], [0.66, 2.42, 10.15], [3.67, 4.54, 9.92], [11.14, 7.87, 1.54], [6.45, 8.99, 13.47], [8.97, 1.91, 8.67], [2.72, 6.95, 6.36], [7.0, 11.05, 8.39], [0.23, 2.48, 5.78]], "Ge": [[6.83, 0.16, 10.75], [9.27, 4.43, 5.99], [12.8, 6.02, 5.18], [11.46, 11.31, 0.2], [14.36, 2.49, 1.98], [0.81, 7.44, 1.12], [12.6, 1.5, 7.98], [4.57, 10.06, 6.04], [9.87, 6.93, 3.47]], "Se": [[3.61, 0.99, 8.68], [6.2, 2.37, 11.32], [12.13, 1.75, 2.16], [10.55, 13.34, 7.32], [6.35, 10.29, 4.51], [5.05, 2.45, 5.57], [13.48, 7.85, 3.88], [13.06, 10.8, 8.23], [10.69, 5.79, 0.36], [0.02, 13.23, 1.69], [7.65, 12.36, 1.89], [9.41, 8.39, 5.38], [7.86, 6.82, 2.27], [9.19, 2.07, 6.3], [8.32, 3.41, 14.23], [3.24, 3.55, 12.09], [2.42, 5.57, 0.96], [13.37, 12.57, 4.92], [5.37, 3.96, 2.19], [13.53, 8.87, 10.9], [1.23, 1.77, 3.72], [13.59, 10.25, 14.31], [8.12, 7.99, 12.04], [3.15, 14.37, 6.66], [13.98, 13.69, 12.34], [9.94, 10.44, 13.3], [14.07, 6.67, 13.39], [2.64, 9.14, 0.59], [11.31, 13.69, 14.5], [2.6, 10.21, 4.65], [4.64, 7.36, 3.26], [7.02, 13.78, 5.5], [8.66, 0.03, 12.26], [12.42, 2.0, 5.64], [4.91, 7.81, 6.77], [2.6, 7.57, 11.44], [7.15, 5.23, 5.27], [1.79, 11.18, 10.32], [9.67, 5.47, 8.08], [13.33, 3.46, 9.07], [0.97, 1.89, 14.54], [5.54, 6.84, 14.1], [9.71, 8.96, 9.01], [7.4, 0.09, 8.5], [12.59, 7.45, 7.26], [13.86, 4.83, 2.06], [5.99, 0.82, 0.26], [14.21, 14.26, 8.16], [0.31, 4.9, 5.47], [5.25, 13.01, 11.09], [1.32, 8.33, 7.76], [8.14, 2.06, 3.2], [4.63, 11.32, 8.03], [2.62, 13.25, 13.61], [4.33, 13.58, 3.37]], "Si": [[3.86, 7.3, 1.04], [12.76, 12.8, 7.15], [6.95, 2.59, 1.32], [10.25, 7.56, 7.31], [7.34, 1.66, 13.17], [6.32, 12.46, 3.77], [12.43, 14.06, 1.86], [0.63, 14.17, 14.22], [4.96, 0.2, 5.27], [6.5, 3.38, 4.09]]}}, "density": {"method": "The volume that VASP's r²SCAN+rVV10 gave after the learned potential's quench.", "known_error": "It was about 4% under the measured density in 32 chalcogenide glasses and films.", "g_per_cm3": 3.98}, "thermal_conductivity": {"method": "Calculated by the harmonic theory of Allen and Feldman, in r²SCAN+rVV10 without spin, by our plane-wave PAW DFT code. That relaxed the cell's atoms again at its volume, to 0.003 eV/Å, and found its force constants by perturbation theory, at 300 eV and Γ. They were interpolated to 4×4×4 wavevectors, with the long-ranged forces of the Born charges. A mode's diffusivity sums its couplings to the others by the heat flux, and we gave that sum's delta function a Gaussian's standard deviation of 0.44 meV, which is four spacings of the lower half of the modes. The modes have Bose–Einstein statistics, and the structure is frozen at every temperature. Anharmonicity, the long free paths of sound waves, any electrons' heat and a film's interfaces are left out.", "known_error": "It usually reads low, and it failed its check on changes. For about 35 chalcogenide glasses and films at room temperature, it gave a median of about 0.75 of the measured value, and 0.6 to 1.15 for eight in ten. Most bulk selenides read about 0.7, as did Ge₂Sb₂Te₅, the best-measured film, while one laboratory's films and two Te-rich glasses mostly read high. It followed the changes among bulk Ge–Ga–Se glasses, but among like tellurides it did worse than assuming none. Other temperatures are unchecked, and many such glasses soften or crystallise below 600 K.", "at_300_k_w_per_m_k": 0.14, "along_x_y_and_z_at_300_k_w_per_m_k": [0.119, 0.156, 0.145], "by_temperature_w_per_m_k": {"100 K": 0.125, "150 K": 0.133, "200 K": 0.137, "250 K": 0.139, "300 K": 0.14, "400 K": 0.141, "500 K": 0.142, "600 K": 0.142}}, "dielectric_response": {"method": "Perturbation theory in r²SCAN+rVV10 by our DFT code, on one shifted k-point, with the ions' part from the harmonic modes at Γ. One soft mode can dominate that part in a cell.", "known_error": "These weren't checked against measurements, and defect levels in a quenched cell's gap can inflate them. In 99 chalcogenide cells the electronic constant was a median 6% above that of a method in VASP, and the static one 9%.", "electronic_dielectric_constant": 6.72, "static_dielectric_constant": 9.32, "mean_born_charges_e": {"As": 0.78, "Ge": 2.2, "Se": -1.2, "Si": 2.44}}, "run_times": ["r²SCAN+rVV10 relaxation, perturbation theory with a field and Allen–Feldman sums in our DFT code (102 atoms): 1,092 s on 16 vCPUs (AMD EPYC)."]}